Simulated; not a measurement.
{"formula": "YPdGa", "space_group": "P-6m2", "property": "relaxed structure and formation energy", "method": {"name": "r²SCAN", "program": "dft", "known_error": "On alloys and other crystals with few anions or none in our tests, it missed measured formation enthalpies by 0.05 eV per atom and volumes by 1.5% on average. Its competing phases and elements may have used any of our builds. Put on one zero, their energies agreed within 0.13 meV per atom in nine of ten, but about one magnetic run in fifty ended in another state."}, "notes": ["A learned potential took the relaxation's first steps, and DFT finished it. No distortion of lower symmetry was looked for, except any that an order of spins or orbitals brings, so the crystal may be unstable against one.", "The hull is built from a list of measured and predicted phases of these elements, in the same method. Most of those were relaxed by a learned potential and then loosely by DFT, which in a few left the potential's cell as it was.", "In our tests the cohesive energies of 22 transition metals missed by 0.4 eV per atom on average, and a compound carries its elements' errors in proportion.", "The states at the Fermi level are averaged over about 0.1 eV.", "The formation energy is relative to hcp Y (ferromagnetic in r²SCAN, unlike the real metal; the moments lower that metal by about 40 meV per Y atom), fcc Pd (ferromagnetic in r²SCAN, unlike the real metal; the moments lower that metal by about 10 meV per Pd atom) and α-Ga."], "structure": {"cell": {"a": 4.408, "c": 3.599}, "sites": [["Y", "1a", 0, 0, 0], ["Pd", "1d", "1/3", "2/3", 0.5], ["Ga", "1f", "2/3", "1/3", 0.5]], "relaxed_in": "r²SCAN", "before_relaxation": {"source": "a calculated one from the Alexandria database", "space_group": "P-6m2", "cell": {"a": 4.447, "c": 3.587}, "sites": [["Y", "1a", 0, 0, 0], ["Pd", "1d", "1/3", "2/3", 0.5], ["Ga", "1f", "2/3", "1/3", 0.5]]}}, "values": {"formation_energy_eV_per_atom": -0.904, "energy_above_hull_meV_per_atom": 41, "cohesive_energy_eV_per_atom": 4.59, "band_gap_eV": 0.0, "states_at_fermi_level_per_eV_per_atom": 0.55, "unenhanced_sommerfeld_coefficient_mJ_per_K2_per_mol_of_atoms": 1.31, "density_g_per_cm3": 7.27, "volume_Å3_per_atom": 20.18, "magnetic_order": "none", "dimensions_of_bonding": 3, "is_polar": false, "nearest_neighbours_Å": {"Pd–Ga": 2.54, "Y–Ga": 3.12}, "neighbours": {"Y": "6 Ga at 3.12 Å, 6 Pd at 3.12 Å and 2 Y at 3.60 Å", "Pd": "3 Ga at 2.54 Å and 6 Y at 3.12 Å", "Ga": "3 Pd at 2.54 Å and 6 Y at 3.12 Å"}, "shortest_distances_of_other_pairs_Å": {"Pd–Pd": 3.6, "Ga–Ga": 3.6}, "lowest_mixture_of_other_formulas": [{"formula": "Y3Pd2Ga4", "space_group": "C2/m", "share_of_atoms": 0.643, "formation_energy_eV_per_atom": -0.886, "structure_is_from": "Alexandria"}, {"formula": "YPd2Ga", "space_group": "Pnma", "share_of_atoms": 0.191, "formation_energy_eV_per_atom": -0.921, "structure_is_from": "the Materials Project"}, {"formula": "Y3Pd4", "space_group": "R-3", "share_of_atoms": 0.167, "formation_energy_eV_per_atom": -0.933, "structure_is_from": "the Materials Project"}], "energy_above_that_mixture_meV_per_atom": -3}, "notes_on_the_results": {"notes": ["The crystal lies 41 meV per atom above another structure of this formula, one from the Materials Project in space group Pnma. That structure has a formation energy of −0.944 eV per atom and 19.6 Å³ per atom, and is listed with 12 atoms in its primitive cell. On its own mesh of k-points, that structure's gap is zero in r²SCAN. The Materials Project or the COD lists a sample in that space group.", "No lower state came from starting with parallel or opposed spins."]}, "run_times": {"relaxation_and_ground_state": ["The learned potential PET-MAD, first guess at the structure, which DFT may not use (3 atoms): 17 s on 4 vCPUs (Intel Xeon).", "r²SCAN single point, 9 runs: from 8 s (3 atoms, 640 k-points, spin-polarised, light settings) to 42 s (6 atoms, 320 k-points, spin-polarised, light settings) on 4 vCPUs, summing to 2.8 min.", "r²SCAN relaxation (3 atoms, 891 k-points, 4 steps): 13 s on 4 vCPUs (AMD EPYC).", "r²SCAN relaxation (3 atoms, 4,275 k-points, 5 steps): 10 s on 16 vCPUs (Intel Xeon).", "r²SCAN single point with band energies (3 atoms, 891 k-points, bands at 282 k-points): 18 s on 4 vCPUs (Intel Xeon).", "Together these used 17 vCPU-minutes."]}}